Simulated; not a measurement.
{"material": "amorphous SiO₂/largely crystalline HfO₂ with an oxide layer of 75% Lu and 25% Ca", "family": "dipole layers between amorphous silica and largely crystalline hafnia", "design": {"dopant": "Ca", "codopant": "Lu", "share": 75}, "added_cations_1e14_per_cm2": {"Ca": 1.81, "Lu": 5.44}, "method": "Learned potentials made this structure. NEP89 quenched the two films, and PET-MAD relaxed them, and then, with every mass set to 25 u, melted the middle of the stack at 5000 K, held it at 3200 K for 4.5 ps, cooled it to 1400 K in 9 ps and then to 100 K, and relaxed it. r²SCAN at 500 eV (PAW, Γ point, dipole correction) then relaxed it for up to 12 steps, towards 0.12 eV/Å. Atoms tagged 0 stayed where the potentials put them, and those tagged 2 moved as one body. The undoped stacks' and crystalline oxides' values were calculated beforehand in the DFT code, with the same PAW files. A threshold shift is the vacuum step of a blank, which is the same stack with a layer of HfO₂, less this stack's.", "check_against_measurements": "This method missed its check: for six elements, differences between mean shifts were 0.32 V off, where 0.25 was allowed and predicting no change gives 0.44. That supports a large change's direction, and not its size. The other quantities are unchecked. No measured shift was compared for Ca. No measured shift was compared for Lu.", "limits": "There is no silicon channel, gate metal or fixed charge, and the layer was put at the interface by hand. The potentials have no explicit long-range electrostatics. PET-MAD's energies favour large dipoles more than r²SCAN's do, so it probably exaggerates differences between layers. The slab's free faces can set its gap. The melt's height is fixed by an assumed volume for each oxide, which the added thickness mostly repeats.", "note": "This is one small glass. Its step scatters from glass to glass by 0.6 to 1.2 V, depending on the layer, so only the mean of many is a prediction. A state's shares are as the DFT code divides it among the atoms, and another division would give other shares.", "zero_of_the_shifts": "The blank only adds HfO₂ to HfO₂, which should shift nothing, yet its vacuum step lies 0.26 ± 0.05 V from that of the stack with no layer, for an unknown cause. So the zero of these shifts is unsure by about that much, and those from the blank were mostly more negative than the measured ones.", "threshold_shift_of_all_cells_V": {"mean": -0.442, "standard_error": 0.078, "cells": 128, "mean_from_the_stack_with_no_layer": -0.178}, "r2SCAN": {"vacuum_step_hafnia_less_silica_eV": -1.357, "slab_gap_eV": 3.79, "highest_filled_state_shares": {"O": 0.92, "Si": 0.03, "Hf": 0.0, "Lu": 0.04, "Ca": 0.0}, "lowest_empty_state_shares": {"O": 0.39, "Si": 0.0, "Hf": 0.61, "Lu": 0.0, "Ca": 0.0}, "threshold_shift_V": -0.269, "largest_force_left_eV_per_angstrom": 0.077, "dopants": {"Ca": {"effective_coordination_number": 5.35, "oxygen_bond_angstrom": 2.393, "share_of_its_oxygens_on_Si": 0.73, "share_of_its_oxygens_on_Hf": 0.27}, "Lu": {"effective_coordination_number": 5.35, "oxygen_bond_angstrom": 2.209, "share_of_its_oxygens_on_Si": 0.56, "share_of_its_oxygens_on_Hf": 0.48}}, "Si_O_Si_bridges": 40, "oxygens_on_one_Si": 15, "O_O_bonds": 0}, "structure_from_the_learned_potentials": {"cell_angstrom": [10.5, 10.5, 29.0], "elements": "O Si O O O O O O O O O O O Si Si Si O O Si Si O O O O Si Si O Si Si O Si O Si O O O O Si O Si Si O O O Si O O O O O Si O O O O O O O Si O Si O Si O O Si Si Si Si O O O O Hf O O O Hf O O O Hf O O Hf O O Hf Hf O O Hf O O O O Hf O O O O Hf Hf O Hf O Hf Hf O Hf O O O Hf O O Hf O O Hf O O O Hf Hf O Hf O O O O Hf Hf O O Hf O O O O O Hf O O O O O O Lu Lu Lu Lu O O O Ca Lu Lu O Ca O O O", "tags": "1001100011101111001100100000111001101100011111010110100111100001110011001211212221112211222111111221212222212112122211212211211122122112211122211111111111111111111", "positions_angstrom": [[8.214, 10.122, 11.945], [8.002, 7.991, 6.087], [7.133, 3.147, 7.458], [8.001, 6.574, 9.747], [2.463, 4.833, 11.868], [8.863, 3.274, 5.551], [6.727, 7.056, 5.701], [1.797, 2.548, 8.537], [10.045, 8.283, 12.722], [5.259, 9.19, 15.602], [5.839, 6.44, 14.759], [3.029, 1.208, 6.623], [0.466, 10.117, 11.425], [7.292, 0.549, 12.903], [0.452, 2.357, 12.255], [4.902, 7.782, 14.85], [7.755, 9.486, 5.426], [6.931, 1.698, 5.202], [7.239, 6.547, 13.912], [4.552, 9.407, 12.42], [6.109, 5.636, 7.834], [7.339, 0.576, 7.562], [0.122, 2.484, 10.593], [2.779, 5.827, 8.439], [5.842, 5.8, 6.246], [6.678, 1.872, 8.329], [9.803, 2.257, 8.006], [6.895, 0.259, 6.003], [3.642, 9.584, 9.68], [3.639, 7.346, 15.783], [1.7, 4.683, 13.268], [10.271, 7.116, 8.219], [10.006, 3.238, 6.688], [2.84, 0.482, 10.142], [4.829, 2.651, 11.658], [5.298, 10.439, 6.005], [6.979, 6.655, 12.263], [6.389, 2.871, 11.201], [10.113, 4.796, 7.134], [2.876, 5.554, 6.839], [8.895, 7.682, 8.877], [6.906, 2.011, 9.9], [10.043, 1.42, 13.145], [4.702, 9.157, 10.802], [9.526, 9.247, 11.564], [2.052, 2.1, 12.146], [8.03, 8.326, 7.672], [4.543, 3.999, 9.303], [1.516, 6.285, 6.254], [5.692, 0.061, 12.784], [1.408, 10.097, 10.126], [4.183, 9.732, 8.171], [7.264, 2.151, 12.408], [0.881, 2.665, 6.039], [4.234, 6.1, 6.116], [9.32, 8.726, 10.044], [4.675, 8.055, 13.254], [2.218, 8.733, 9.738], [4.752, 5.504, 8.91], [3.01, 3.944, 6.646], [10.464, 6.344, 6.795], [6.355, 4.455, 5.431], [4.367, 0.51, 7.209], [0.289, 3.839, 12.971], [0.509, 0.298, 8.986], [6.846, 6.026, 10.788], [2.219, 2.569, 6.957], [7.271, 3.165, 5.846], [0.369, 1.9, 9.117], [5.354, 6.379, 10.144], [9.401, 7.14, 5.789], [5.075, 1.674, 8.111], [5.803, 7.378, 18.133], [9.229, 10.07, 23.37], [1.84, 6.951, 17.837], [9.137, 9.743, 17.956], [5.729, 8.607, 21.977], [9.445, 6.038, 19.649], [2.229, 0.83, 21.791], [2.23, 3.355, 21.979], [7.48, 0.864, 23.746], [7.57, 8.511, 18.46], [0.49, 7.308, 20.167], [6.906, 4.396, 10.997], [7.478, 7.488, 22.267], [3.978, 6.115, 23.738], [7.493, 1.936, 20.048], [4.261, 3.334, 18.614], [2.23, 10.072, 23.372], [3.98, 8.923, 23.798], [9.227, 0.824, 21.788], [5.796, 0.533, 19.662], [5.671, 1.906, 18.118], [2.336, 2.126, 18.124], [0.509, 1.97, 20.11], [8.991, 4.39, 18.59], [7.54, 3.014, 18.181], [3.98, 0.864, 23.742], [2.23, 8.605, 21.98], [6.191, 9.957, 17.85], [5.73, 6.081, 21.785], [2.218, 6.25, 19.694], [3.979, 2.24, 22.271], [9.229, 3.35, 21.982], [5.729, 4.824, 23.367], [7.476, 3.674, 23.797], [3.978, 7.491, 22.269], [0.323, 3.229, 18.431], [7.478, 8.922, 23.794], [2.554, 2.576, 16.007], [4.069, 10.013, 19.495], [0.481, 3.671, 23.797], [7.518, 6.977, 20.064], [5.73, 10.073, 23.37], [9.231, 8.602, 21.979], [0.477, 6.112, 23.747], [9.316, 0.51, 19.645], [3.781, 4.901, 19.732], [9.233, 6.074, 21.786], [2.286, 0.524, 19.506], [2.224, 6.079, 21.788], [3.98, 3.674, 23.797], [0.759, 4.819, 19.58], [0.464, 8.674, 17.746], [0.479, 7.485, 22.272], [3.927, 7.358, 20.124], [5.552, 6.141, 19.664], [3.17, 10.1, 12.851], [0.48, 8.921, 23.798], [7.479, 6.115, 23.738], [4.014, 1.986, 20.164], [2.229, 4.823, 23.37], [7.478, 2.237, 22.272], [7.532, 9.797, 20.009], [3.598, 4.223, 16.978], [0.48, 2.236, 22.271], [5.729, 3.357, 21.976], [0.344, 8.506, 15.792], [7.907, 7.906, 14.449], [0.545, 9.955, 19.641], [5.732, 0.831, 21.79], [9.229, 4.822, 23.371], [0.477, 0.862, 23.742], [1.938, 1.23, 14.808], [7.438, 2.668, 16.291], [2.664, 3.922, 14.398], [1.221, 5.972, 14.16], [9.336, 1.882, 18.139], [3.044, 3.313, 10.564], [4.193, 8.794, 17.538], [6.197, 0.811, 16.028], [3.712, 1.579, 13.387], [2.203, 9.787, 17.75], [0.915, 3.807, 16.608], [9.262, 7.245, 18.088], [0.929, 10.06, 13.874], [9.854, 7.152, 14.451], [2.335, 5.72, 16.047], [4.431, 1.811, 15.432], [8.662, 3.017, 14.336], [6.101, 4.412, 18.768], [8.353, 5.388, 14.199], [7.618, 0.672, 14.449]]}, "structure_after_r2SCAN": {"cell_angstrom": [10.5, 10.5, 29.0], "elements": "O Si O O O O O O O O O O O Si Si Si O O Si Si O O O O Si Si O Si Si O Si O Si O O O O Si O Si Si O O O Si O O O O O Si O O O O O O O Si O Si O Si O O Si Si Si Si O O O O Hf O O O Hf O O O Hf O O Hf O O Hf Hf O O Hf O O O O Hf O O O O Hf Hf O Hf O Hf Hf O Hf O O O Hf O O Hf O O Hf O O O Hf Hf O Hf O O O O Hf Hf O O Hf O O O O O Hf O O O O O O Lu Lu Lu Lu O O O Ca Lu Lu O Ca O O O", "tags": "1001100011101111001100100000111001101100011111010110100111100001110011001211212221112211222111111221212222212112122211212211211122122112211122211111111111111111111", "positions_angstrom": [[8.312, 10.094, 11.886], [8.002, 7.991, 6.087], [7.133, 3.147, 7.458], [8.028, 6.549, 9.698], [2.588, 4.799, 11.748], [8.863, 3.274, 5.551], [6.727, 7.056, 5.701], [1.797, 2.548, 8.537], [10.17, 8.23, 12.673], [5.564, 9.151, 15.518], [6.067, 6.382, 14.67], [3.029, 1.208, 6.623], [0.536, 10.102, 11.397], [7.403, 0.529, 12.832], [0.582, 2.324, 12.224], [5.176, 7.753, 14.769], [7.755, 9.486, 5.426], [6.931, 1.698, 5.202], [7.476, 6.504, 13.848], [4.684, 9.37, 12.364], [6.109, 5.636, 7.834], [7.339, 0.576, 7.562], [0.159, 2.441, 10.591], [2.779, 5.827, 8.439], [5.842, 5.8, 6.246], [6.678, 1.872, 8.329], [9.803, 2.257, 8.006], [6.895, 0.259, 6.003], [3.674, 9.553, 9.675], [3.935, 7.327, 15.722], [1.897, 4.63, 13.179], [10.271, 7.116, 8.219], [10.006, 3.238, 6.688], [2.881, 0.46, 10.113], [4.926, 2.644, 11.607], [5.298, 10.439, 6.005], [7.167, 6.658, 12.219], [6.482, 2.862, 11.181], [10.113, 4.796, 7.134], [2.876, 5.554, 6.839], [8.895, 7.682, 8.877], [6.967, 1.994, 9.884], [10.189, 1.397, 13.136], [4.777, 9.12, 10.745], [9.62, 9.206, 11.542], [2.167, 2.043, 12.09], [8.03, 8.326, 7.672], [4.61, 3.985, 9.251], [1.516, 6.285, 6.254], [5.806, 0.056, 12.686], [1.448, 10.078, 10.086], [4.183, 9.732, 8.171], [7.374, 2.136, 12.368], [0.881, 2.665, 6.039], [4.234, 6.1, 6.116], [9.368, 8.711, 10.026], [4.901, 8.024, 13.183], [2.254, 8.706, 9.728], [4.783, 5.505, 8.917], [3.01, 3.944, 6.646], [10.464, 6.344, 6.795], [6.355, 4.455, 5.431], [4.367, 0.51, 7.209], [0.462, 3.813, 12.934], [0.547, 0.281, 8.949], [6.916, 6.009, 10.771], [2.219, 2.569, 6.957], [7.271, 3.165, 5.846], [0.374, 1.878, 9.104], [5.403, 6.348, 10.168], [9.401, 7.14, 5.789], [5.075, 1.674, 8.111], [6.261, 7.276, 17.986], [9.689, 9.989, 23.226], [2.229, 6.885, 17.723], [9.56, 9.677, 17.834], [6.189, 8.525, 21.832], [9.894, 5.984, 19.511], [2.689, 0.748, 21.646], [2.69, 3.273, 21.834], [7.94, 0.782, 23.602], [8.002, 8.443, 18.33], [0.941, 7.25, 20.032], [6.99, 4.383, 10.987], [7.938, 7.406, 22.122], [4.438, 6.033, 23.594], [7.928, 1.856, 19.906], [4.679, 3.275, 18.443], [2.69, 9.99, 23.227], [4.44, 8.841, 23.654], [9.687, 0.742, 21.643], [6.22, 0.464, 19.534], [6.086, 1.832, 17.985], [2.739, 2.079, 18.007], [0.95, 1.895, 19.984], [9.407, 4.324, 18.496], [7.965, 2.948, 18.051], [4.44, 0.783, 23.597], [2.69, 8.523, 21.835], [6.594, 9.87, 17.753], [6.19, 5.999, 21.641], [2.662, 6.17, 19.558], [4.439, 2.158, 22.127], [9.689, 3.268, 21.838], [6.19, 4.742, 23.223], [7.936, 3.592, 23.652], [4.438, 7.409, 22.124], [0.725, 3.179, 18.346], [7.938, 8.84, 23.649], [2.855, 2.538, 15.918], [4.491, 9.95, 19.403], [0.941, 3.59, 23.652], [7.968, 6.912, 19.924], [6.19, 9.991, 23.226], [9.691, 8.52, 21.834], [0.937, 6.031, 23.602], [9.737, 0.439, 19.504], [4.219, 4.83, 19.574], [9.693, 5.992, 21.641], [2.713, 0.464, 19.378], [2.684, 5.997, 21.644], [4.44, 3.592, 23.652], [1.186, 4.761, 19.481], [0.891, 8.619, 17.629], [0.939, 7.403, 22.128], [4.378, 7.286, 19.954], [6.006, 6.054, 19.516], [3.307, 10.043, 12.815], [0.94, 8.839, 23.654], [7.939, 6.034, 23.594], [4.46, 1.931, 20.017], [2.689, 4.741, 23.225], [7.938, 2.155, 22.128], [7.966, 9.717, 19.888], [3.987, 4.176, 16.822], [0.94, 2.154, 22.126], [6.189, 3.275, 21.832], [0.677, 8.472, 15.679], [8.144, 7.837, 14.454], [0.971, 9.894, 19.505], [6.192, 0.749, 21.645], [9.69, 4.74, 23.226], [0.937, 0.78, 23.598], [2.148, 1.203, 14.768], [7.788, 2.607, 16.176], [2.911, 3.846, 14.251], [1.481, 5.924, 14.092], [9.764, 1.818, 18.001], [3.12, 3.243, 10.479], [4.591, 8.683, 17.492], [6.451, 0.757, 15.957], [3.882, 1.547, 13.305], [2.632, 9.725, 17.639], [1.291, 3.828, 16.552], [9.703, 7.17, 17.94], [1.101, 10.058, 13.836], [10.103, 7.092, 14.409], [2.674, 5.655, 15.928], [4.697, 1.762, 15.315], [8.836, 3.009, 14.221], [6.524, 4.328, 18.63], [8.583, 5.339, 14.097], [7.789, 0.609, 14.356]]}, "run_times": ["melt and quench of 2 cells with the learned potential PET-MAD, 64 runs (163 atoms): 2,431 to 6,362 s each on 4 vCPUs (AMD EPYC, Intel Xeon).", "r²SCAN relaxation, 128 runs (163 atoms): 152 to 1,458 s each on 16 vCPUs (AMD EPYC, Intel Xeon).", "HSE06 single point, 4 runs (163 atoms): 861 to 1,273 s each on 16 vCPUs (AMD EPYC, Intel Xeon)."]}